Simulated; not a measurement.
{"formula": "C12H18BaN8O10", "space_group": "C2", "property": "piezoelectric response", "method": {"name": "r²SCAN+rVV10, from the Berry phases and stresses of strained cells, the Born charges and the vibrations at Γ, at 0 K, with the response to a field in r²SCAN", "program": "dft", "known_error": "In our tests of r²SCAN on three crystals like wurtzite, d₃₃ was 2 to 20% from the measured one, and a soft crystal's coefficients, or those whose electrons' and atoms' parts largely cancel, can be much further off."}, "notes": ["The H nuclei's zero-point motion is left out, and can change the response greatly where a hydrogen bond is short or a group of atoms turns easily.", "The coefficients are the independent ones of one domain, in Voigt's notation, with x along a and y in the plane of a and b. e is for a held strain, and d for a free crystal. Both change sign in the inverted crystal.", "The remaining notes are on the crystal's structure and ground state.", "The gap in r²SCAN+rVV10 is typically 20 to 30% too narrow, by our tests."], "caution": "Some of these results are doubtful; see the notes after them.", "structure": {"cell": {"a": 24.65, "b": 4.641, "c": 8.18, "beta": 103.92}, "sites": [["Ba", "2a", 0, 0.0157, 0], ["C", "4c", 0.0459, 0.4013, 0.3202], ["C", "4c", 0.0859, 0.5329, 0.4742], ["C", "4c", 0.1433, 0.579, 0.4379], ["C", "4c", 0.1857, 0.6966, 0.5834], ["C", "4c", 0.2228, 0.9868, 0.7855], ["C", "4c", 0.2387, 0.5977, 0.6521], ["O", "4c", 0.0213, 0.1706, 0.3399], ["O", "4c", 0.0408, 0.5307, 0.1826], ["O", "4c", 0.0831, 0.7609, 0.8668], ["O", "4c", 0.1218, 0.0471, 0.0711], ["O", "4c", 0.1677, 0.6765, 1.0123], ["N", "4c", 0.0897, 0.346, 0.6246], ["N", "4c", 0.1251, 0.8257, 0.9845], ["N", "4c", 0.1764, 0.9416, 0.668], ["N", "4c", 0.2386, 0.2845, 0.2203], ["H", "4c", 0.052, 0.243, 0.6153], ["H", "4c", 0.0683, 0.7403, 0.4991], ["H", "4c", 0.0971, 0.4721, 0.7322], ["H", "4c", 0.1215, 0.1871, 0.6368], ["H", "4c", 0.137, 0.7236, 0.3293], ["H", "4c", 0.1584, 0.3741, 0.3996], ["H", "4c", 0.199, 0.273, 0.1467], ["H", "4c", 0.2302, 0.161, 0.875], ["H", "4c", 0.2385, 0.9171, 0.3795]], "relaxed_in": "r²SCAN+rVV10", "starting_structure": "a measured one from the Crystallography Open Database"}, "values": {"largest_longitudinal_e_C_per_m2": null, "largest_longitudinal_d_pC_per_N": null, "largest_shear_d_pC_per_N": null, "size_of_hydrostatic_d_pC_per_N": null, "largest_longitudinal_g_mV_m_per_N": null, "largest_thickness_coupling_k2_percent": null, "largest_shear_thickness_coupling_k2_percent": null, "largest_clamped_film_e31f_C_per_m2": null, "largest_harvesting_figure_GPa": null, "e_C_per_m2": null, "d_pC_per_N": null}, "ground_state": {"method": "r²SCAN+rVV10", "program": "dft", "energy_above_hull_meV_per_atom": 292, "magnetic_order": "none"}, "notes_on_the_results": {"notes": ["The numbers that follow are only as calculated, and are too unsure to count as results. A small error in the forces would change the coefficients e by more than a quarter, through several vibrations together.", "Piezoelectric stress coefficients, with x along a and y in the plane of a and b: e₁₄ = −0.01, e₁₆ = −0.03, e₂₁ = 0.06, e₂₂ = 0.04, e₂₃ = 0.37, e₂₅ = 0.06, e₃₄ = 0.06 and e₃₆ = 0.05 C/m². Strain coefficients, for a free crystal, as calculated but too unsure to count: d₁₄ = −0.3, d₁₆ = −1.8, d₂₁ = −6.6, d₂₂ = −7.1, d₂₃ = 19.6, d₂₅ = −2.8, d₃₄ = 4.1 and d₃₆ = 2.1 pC/N.", "Elastic constants, with the atoms free and no field: C₁₁ = 49.0, C₁₂ = 22.2, C₁₃ = 29.3, C₂₂ = 32.1, C₂₃ = 21.2, C₃₃ = 37.8, C₄₄ = 12.8, C₅₅ = 16.4, C₆₆ = 12.8, C₁₅ = 11.6, C₂₅ = 2.3, C₃₅ = 10.2 and C₄₆ = 5.5 GPa.", "The longitudinal e is largest in size along (x, y, z) = (0.15, 0.60, 0.79), at +0.21 C/m². Of that, −0.08 comes from the electrons with the atoms held, and +0.29 from the atoms' shifts.", "The coupling k² of a plate's longitudinal thickness vibration is too unsure to count as a result, since a strain or a vibration is so soft that a small error in its stiffness would change it by more than a quarter. A shear thickness vibration's k² is too unsure to count as a result, since a small error in the forces would change it by more than a quarter.", "A clamped film's transverse coefficient e₃₁,f is too unsure to count as a result, since a small error in the forces would change it by more than a quarter.", "The strain coefficients d are too unsure to count one by one, since together they would change by more than a quarter with C₁₁, C₂₂, … C₆₆ each 1 GPa stiffer and the vibrations stiffer by their likely error. Most of that change comes from the vibrations, the lowest of which is at 45 cm⁻¹. So stiffened, the largest longitudinal d would be 4.6 pC/N, a plate's largest voltage coefficient g would be 113 mV m/N and the largest shear coefficient would be 12.4 pC/N. The hydrostatic coefficient is too unsure to count as a result, since a small error in the forces would change it by more than a quarter. The least principal strain coefficient for a field along the polar axis is too unsure to count as a result, since a small error in the forces would change it by more than a quarter.", "Those oversensitive figures came out as follows: the longitudinal k² 2.4%, the shear k² 4.1%, e₃₁,f 0.36 C/m², e₃₁,f²/ε 2.6 GPa, the largest longitudinal d 8.0 pC/N, a plate's largest g 191.7 mV m/N, the largest shear coefficient 26.4 pC/N, the hydrostatic coefficient 5.9 pC/N and the least principal strain coefficient −7.1 pC/N."]}, "run_times": {"this_property": ["r²SCAN+rVV10 finite-difference Γ-point phonons with their ground state (49 atoms, 25 k-points): 17 min on 16 vCPUs (Intel Xeon).", "r²SCAN DFPT permittivity and Born charges with their ground state (49 atoms, 25 k-points, further k-points of its own for the field's response): 35 s on 16 vCPUs (Intel Xeon).", "r²SCAN+rVV10 single point with Berry-phase polarisation, 9 runs (49 atoms, 108 k-points): 19 to 54 s each on 16 vCPUs (Intel Xeon), summing to 5.0 min.", "Together these used 6.1 vCPU-hours."]}}